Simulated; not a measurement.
{"formula": "GeSiS4", "space_group": "I-4", "property": "point defect", "of": {"defect": "Ge on Si's site"}, "method": {"name": "HSE06 supercell at one k-point, with the atoms held where r²SCAN left them after a search in PBEsol, and corrected for its size", "program": "VASP 6.6.1, with our DFT code for the band gap and the permittivities, and pydefect 0.10.1 for the correction", "known_error": "This sort of defect wasn't checked systematically, but donors' levels deeper than 0.1 eV were 0.3 eV from measured ones on average, and anion vacancies' 0.5 eV; it binds localised holes less deeply than our study in r²SCAN, by up to 2 eV in the widest gaps."}, "notes": ["Charges from +4 to −2 were calculated, in a supercell of 48 atoms whose images lie 11.2 Å apart. There, at one mean-value k-point, away from Γ, VASP relaxed 20 defect structures with PBEsol, and then, with r²SCAN, the best at each charge that the defect held. A relaxation stops, often at its first step in the second functional, once it is predicted to gain under 4 meV more in the first or 8 meV in the second, and that gain is counted. One that runs out of steps may have up to 50 meV left. The size correction (after Kumagai and Oba) uses a static permittivity of 7.2 to 8.6 by axis.", "An electron that might trap itself beside it wasn't sought. Only the nearest neighbours are listed, so longer bonds may be left out.", "The remaining notes are on the crystal's structure and ground state.", "The gap in r²SCAN is typically 20 to 30% too narrow, by our tests."], "caution": "Some of these results are doubtful; see the notes after them.", "values": {"host_band_gap_eV": 3.58, "stable_charges": null, "transition_levels": [{"charges": "0/-2", "above_valence_band_eV": null, "below_conduction_band_eV": null}]}, "structure": {"cell": {"a": 5.616, "c": 8.853}, "sites": [["Ge", "2a", 0, 0, 0], ["Si", "2c", 0, 0.5, 0.25], ["S", "8g", 0.223, 0.2591, 0.1288]], "relaxed_in": "r²SCAN", "starting_structure": "a calculated one from the Alexandria database"}, "ground_state": {"method": "r²SCAN", "program": "our DFT code", "energy_above_hull_meV_per_atom": 9, "magnetic_order": "none"}, "notes_on_the_results": {"notes": ["VASP then ran HSE06 on five of the defect's structures and on the perfect cell, with the atoms held. Those are the states that were stable in r²SCAN or might become so, and the hybrid hasn't tested any other charge. The valence-band top is the perfect cell's highest level, moved by r²SCAN's step from its k-point to the true top, and the gap of 3.6 eV is HSE06's by our DFT code.", "The study in r²SCAN has these doubts. At a charge of −2, but for the move of the conduction-band bottom to HSE06's, electrons are bound hardly more deeply than in the perfect crystal, if at all, and may lie on the host. So that charge isn't counted. Whether a charge more negative than 0 is stable isn't known, since that turns on an energy that this method can't give. The hybrid ran only on its structures, so a level beside a charge of −2 isn't settled here either.", "As the Fermi level rises through the gap, the defect's charge seems to go from 0 to −2. (0/−2) isn't settled, and came out 3.17 eV above the valence-band top and 0.41 eV below the conduction-band bottom. It takes more than one electron at once (negative U), and there the charge −1 lies 0.24 eV higher. No positive state was found to be stable in the gap (though the crossing (+2/0) lies only 0.01 eV inside the valence band).", "Counting from the valence-band top, the study from r²SCAN's energies, in the same gap, has (+1/0) at 0.08 eV; (0/−2) at 3.13 eV. That study's energy at a charge of +1 isn't plain r²SCAN's, whose self-interaction tends to spread a carrier. The trapped hole's energy is taken from its orbital, as calculated in the same structure without that carrier. Not all of that study's levels are settled.", "At a charge of 0, it has 4 S at 2.23 Å, where Si had 4 S at 2.13 Å. At a charge of −2, it has 4 S at 2.22 Å, where Si had 4 S at 2.13 Å.", "HSE06 often makes so wide a gap too narrow, by a few tenths of an eV or, in the widest, by over 2 eV, so levels may lie further from one edge or both than is given, and one just inside the true gap may be missed."]}, "run_times": {"this_property": ["Our DFT code, r²SCAN single point (6 atoms, 4×4×4 k-mesh): 13 s on 4 vCPUs (AMD EPYC 7571).", "Our DFT code, HSE06 single point with band energies (6 atoms, 4×4×4 k-mesh, bands at 2 k-points): 17 s on 16 vCPUs (AMD EPYC).", "Our DFT code, r²SCAN single point with band energies (6 atoms, 5×5×5 k-mesh, bands at 4 k-points): 7 s on 4 vCPUs (AMD EPYC).", "Our DFT code, r²SCAN DFPT Γ-point phonons, permittivity and Born charges with their ground state (6 atoms, 4×4×4 k-mesh, further k-points of its own for the field's response): 29 s on 4 vCPUs (Intel Xeon Platinum 8488C).", "pydefect, finite-size charge corrections, 30 runs: 1 to 3 s each on 4 vCPUs, summing to 60 s.", "Its runs, timed or not, include those on the perfect crystal, and the semilocal search for the defect's structures."]}}